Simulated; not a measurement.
{"formula": "BaV2SbO8", "space_group": "P-3", "property": "plasma frequency and Fermi velocity", "method": {"name": "r²SCAN+U (U = 1 eV on V)", "program": "The DFT code and BoltzTraP2 26.3.1", "known_error": "In our tests on 28 metals, its plasma frequencies missed the measured ones by 13% in the median and were mostly too high, most of all in the magnets Fe and FeSn, at 1.7 and 2.6 times the measured."}, "notes": ["BoltzTraP2 interpolated the bands from 512 irreducible k-points. The sums over the Fermi surface are at 300 K, without spin–orbit coupling. The plasma frequency is Drude's, unscreened. All electrons are taken to have one mean free path λ, which isn't calculated. Correlations that make electrons heavier are left out.", "These figures depend on the U, and this method can leave a real Mott insulator metallic.", "These are the figures of the magnetic order that is given, and can change much with that order.", "The remaining notes are on the crystal's structure and ground state.", "r²SCAN+U can choose the wrong magnetic order, or give one to a crystal that really has none."], "caution": "Some of these results are doubtful; see the notes after them.", "structure": {"cell": {"a": 5.353, "c": 7.458}, "sites": [["Ba", "1a", 0, 0, 0], ["V", "2d", "1/3", "2/3", 0.2627], ["Sb", "1b", 0, 0, 0.5], ["O", "2d", "1/3", "2/3", 0.0417], ["O", "6g", 0.0633, 0.3229, 0.3309]], "relaxed_in": "r²SCAN+U (U = 1 eV on V)", "starting_structure": "a calculated one from the Alexandria database"}, "values": {"plasma_frequency_eV": 0.68, "rms_fermi_velocity_1e5_m_per_s": 1.09, "resistivity_times_mean_free_path_1e-16_ohm_m2": 158, "lowest_plasma_frequency_eV": 0.45, "highest_plasma_frequency_eV": 0.77, "resistivity_times_mean_free_path_along_best_axis_1e-16_ohm_m2": 126, "resistivity_times_mean_free_path_along_worst_axis_1e-16_ohm_m2": 326, "spin_polarisation_of_current_percent": 66}, "ground_state": {"method": "r²SCAN+U", "program": "dft", "energy_above_hull_meV_per_atom": 97, "magnetic_order": "ferromagnetic", "kind_of_order_is_decided_in_this_method": false}, "notes_on_the_results": {"notes": ["The plasma frequency is 0.77 eV in the ab plane and 0.45 along c, with a root mean square of 0.68.", "The resistivity times λ is 126 × 10⁻¹⁶ Ω m² in the ab plane and 326 along c, with a harmonic mean of 158.", "The mean plasma frequency is 0.62 eV for the majority spin and 0.28 eV for the minority spin, which add in squares. In these sums the two spins have 0.04 and 0.18 states per eV and atom, with root-mean-square velocities of 2.25 and 0.50 × 10⁵ m/s. With one relaxation time, the current's spin polarisation is 66%, in favour of the majority spin.", "In this method it has few carriers, whose number rests on a slight overlap of the bands, so these figures are only rough.", "The remaining notes are on the crystal's structure and ground state.", "The magnetic order is undecided, since the lowest states are too close to rank with confidence.", "The crystal comes out as a metal with its U, which suits insulators: a U favours moments, and an order of charges or orbitals that would open a gap can be missed."]}, "run_times": {"this_property": ["r²SCAN+U single point with band energies, 5 runs (12 atoms, 486 k-points, spin-polarised): from 14 s (bands at 68 k-points) to 30 s (bands at 512 k-points) on 16 vCPUs (AMD EPYC), summing to 1.9 min.", "BoltzTraP2, band interpolation and Boltzmann transport, 3 runs (12 atoms, 4 bands): from 2 s (179 irreducible k-points) to 3 s (512 irreducible k-points) on 4 vCPUs (Intel Xeon), summing to 8 s.", "Together these used 32 vCPU-minutes."]}}